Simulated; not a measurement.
{"formula": "Sr2GeSe2S2", "space_group": "Ama2", "property": "Seebeck coefficient against doping and temperature", "of": {"carriers": "electrons"}, "method": {"name": "Boltzmann equation at a constant relaxation time, on HSE06's bands with spin–orbit coupling, as our own script fitted them to its levels and r²SCAN's", "program": "The DFT code and BoltzTraP2 26.3.1", "known_error": "In our only tests with gaps over 1 eV in r²SCAN, on three oxides and TiCoSb, whose gaps reach 2.2 eV, it fell short of all 14 measured coefficients, typically by a third. Our checks add no k-points between the lines that a note describes, so a value can occasionally be off by several times what they show, above all where many bands cross near an edge, as in a supercell."}, "notes": ["Each mass is that of one parabolic band with as many electrons and the same conductivity or Seebeck coefficient.", "The values without an axis are for grains of all orientations side by side.", "While one sign of carrier conducts, the coefficient depends on how the relaxation time changes with energy, and not on its length. The second set of values has scattering in proportion to the density of states, which in doped crystals missed measurements by more, nearly always falling short, and sometimes had the wrong sign.", "The highest power factor is sought among the dopings of 10¹⁷ to 10²¹ per cm³ that give the coefficient the carriers' own sign, and leave the Fermi level within 0.5 eV of the gap.", "Doping only moves the Fermi level in the static crystal's bands, which is crude at 10²¹ per cm³. Phonon drag and polarons are left out, and whether the crystal can be so doped or so heated isn't calculated.", "The remaining notes are on the crystal's structure and ground state.", "The gap in r²SCAN+rVV10 is typically 20 to 30% too narrow, by our tests."], "structure": {"cell": {"a": 10.034, "b": 10.278, "c": 7.245}, "sites": [["Sr", "4a", 0, 0, 0], ["Sr", "4b", 0.25, 0.1815, 0.4553], ["Ge", "4b", 0.25, 0.2818, 0.9604], ["Se", "8c", 0.0583, 0.2917, 0.1479], ["S", "4b", 0.25, 0.0867, 0.8275], ["S", "4b", 0.25, 0.4295, 0.7341]], "relaxed_in": "r²SCAN+rVV10", "starting_structure": "a calculated one, made by putting other elements into a structure from the Materials Project or the Crystallography Open Database and relaxing it with the learned potential PET-OMat"}, "values": {"net_doping_per_cm3": [1e+18, 1e+19, 1e+20, 1e+21], "seebeck_coefficient_microvolt_per_K": {"300 K": [-407, -216, -72, -17], "600 K": [-500, -305, -131, -32], "900 K": [-559, -362, -178, -50]}, "seebeck_coefficient_with_scattering_by_density_of_states_microvolt_per_K": {"300 K": [-358, -170, -37, 44], "600 K": [-443, -248, -76, 51], "900 K": [-495, -298, -113, 36]}, "seebeck_coefficient_by_axis_microvolt_per_K": {"a": {"300 K": [-409, -218, -74, -28], "600 K": [-504, -309, -137, -47], "900 K": [-567, -370, -188, -64]}, "b": {"300 K": [-405, -214, -69, -1], "600 K": [-494, -298, -123, -10], "900 K": [-548, -351, -165, -28]}, "c": {"300 K": [-407, -216, -73, -8], "600 K": [-500, -305, -131, -22], "900 K": [-557, -360, -176, -43]}}, "conductivity_over_relaxation_time_1e18_per_ohm_m_s": {"300 K": [0.053, 0.52, 4.6, 21], "600 K": [0.047, 0.47, 4.2, 19], "900 K": [0.04, 0.39, 3.5, 16]}, "conductivity_over_relaxation_time_by_axis_1e18_per_ohm_m_s": {"a": {"300 K": [0.061, 0.6, 5.4, 31], "600 K": [0.056, 0.55, 5.1, 27], "900 K": [0.048, 0.48, 4.4, 23]}, "b": {"300 K": [0.039, 0.39, 3.3, 11], "600 K": [0.034, 0.34, 2.9, 9.9], "900 K": [0.028, 0.27, 2.4, 8.8]}, "c": {"300 K": [0.058, 0.57, 5.0, 21], "600 K": [0.052, 0.51, 4.6, 19], "900 K": [0.043, 0.43, 3.8, 17]}}, "fermi_level_above_the_conduction_band_bottom_eV": {"300 K": [-0.06, 0.01, 0.14, 0.44], "600 K": [-0.17, -0.05, 0.12, 0.41], "900 K": [-0.32, -0.14, 0.07, 0.37]}, "conductivity_mass_in_electron_masses": {"300 K": [0.53, 0.54, 0.62, 1.4], "600 K": [0.6, 0.6, 0.67, 1.5], "900 K": [0.71, 0.72, 0.8, 1.7]}, "seebeck_mass_in_electron_masses": {"300 K": [0.51, 0.51, 0.54, 0.55], "600 K": [0.53, 0.53, 0.55, 0.53], "900 K": [0.55, 0.56, 0.57, 0.56]}, "highest_power_factor_over_relaxation_time_1e10_W_per_m_K2_s": {"300 K": 2.8, "600 K": 7.3, "900 K": 11}, "doping_at_that_power_factor_per_cm3": {"300 K": 3e+19, "600 K": 8e+19, "900 K": 1e+20}, "seebeck_coefficient_at_that_power_factor_microvolt_per_K": {"300 K": -138, "600 K": -146, "900 K": -160}, "gap_of_these_bands_eV": 3.12}, "ground_state": {"method": "r²SCAN+rVV10", "program": "dft", "energy_above_hull_meV_per_atom": 0, "magnetic_order": "none"}, "notes_on_the_results": {"notes": ["The bands are r²SCAN's, corrected by a fit to HSE06's own levels at 37 k-points. Near the edges the fit misses a point that is left out of it by about 4 meV, on average.", "The bands have a gap of 3.12 eV, against a gap of 2.54 eV in r²SCAN with spin–orbit coupling.", "Within 0.3 eV of their bottom, the conduction bands have minima at the zone-boundary point k = (0, 1, 0) (one valley). Here k is in the reciprocal axes of the conventional cell. Valleys with a barrier of under 15 meV between them count as one. Where two bands cross, the interpolation can make the crossing look like a valley.", "The sums count the calculated bands' states within 1.2 eV of the band edges, with BoltzTraP2's limit on the Fermi function's argument (fd._FD_XMAX) set to 60. For the second set, our script finds the mean squared velocity at each energy in bins of 0.005 meV, on up to eight randomly shifted k-meshes.", "BoltzTraP2 interpolated the bands from 389 k-points that symmetry leaves distinct, and misses further points near the edges by about 1 meV. The crystal's lattice planes lie up to 10.0 Å apart, so each k-point near a band edge was put on a line of 12 across the zone, at right angles to those planes. As a check, the sums were repeated with lines of half as many, and with a Fourier series that is smoother from one line to the next, each time with other random shifts. That changes the given tables of Seebeck coefficients and conductivities by 2% or less, with a coefficient's size taken as at least 86 μV/K and at most 500."]}, "run_times": {"this_property": ["r²SCAN single point, 2 runs (14 atoms): 19 s (32 k-points) and 36 s (108 k-points) on 4 vCPUs (AMD EPYC).", "r²SCAN single point with band energies (14 atoms, 32 k-points, bands at 54 k-points): 17 s on 16 vCPUs (AMD EPYC).", "r²SCAN single point with band energies (14 atoms, 32 k-points, bands at 8 k-points): 20 s on 4 vCPUs (AMD EPYC).", "r²SCAN+SOC single point with band energies, 4 runs (14 atoms, 32 k-points): from 29 s (bands at 26 k-points) to 2.0 min (bands at 82 k-points) on 16 vCPUs, summing to 4.3 min.", "Gaussian-process model of a hybrid's correction to the bands, 3 runs: 1 s each on 4 vCPUs (AMD EPYC), summing to 3 s.", "HSE06+SOC single point with band energies, 3 runs (14 atoms, 16 k-points, light settings): from 3.0 min (bands at 9 k-points) to 5.1 min (bands at 12 k-points) on 32 vCPUs (Intel Xeon), summing to 11 min.", "r²SCAN+SOC single point with band energies, 3 runs (14 atoms, 32 k-points): from 3.5 min (bands at 94 k-points) to 9.7 min (bands at 93 k-points) on 16 vCPUs (Intel Xeon), summing to 17 min.", "BoltzTraP2, band interpolation and Boltzmann transport, 3 runs (14 atoms, 24 bands): from 17 s (389 irreducible k-points) to 18 s (263 irreducible k-points) on 4 vCPUs (AMD EPYC), summing to 53 s.", "BoltzTraP2, band interpolation and search for valleys (14 atoms, 24 bands, 115 irreducible k-points): 3 s on 4 vCPUs (AMD EPYC).", "Together these used 12 vCPU-hours."]}}